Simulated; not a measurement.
{"formula": "MgSb2", "space_group": "Immm", "property": "Mössbauer parameters", "of": {"nucleus": "121Sb"}, "method": {"name": "r²SCAN+rVV10", "program": "dft", "known_error": "In our tests its isomer shifts missed 16 measured ones by 0.5 mm/s on average, and its quadrupole couplings missed 83 measured ones of various elements, three of them Sb's, by 10% in the median."}, "notes": ["The parameters are for atoms at rest. Velocities are for the γ ray of 37.13 keV. The coupling is eQVzz, for the ground level's tabulated quadrupole moment Q of −543 mb (Stone, IAEA, INDC(NDS)-0833, 2021). A site's number counts its element's sites in the structure's order.", "The isomer shift is against InSb, from the density at the nucleus by a straight line that is fitted to the measured shifts of 16 sites. In our tests that line put InSb itself at +0.47 mm/s, and not at zero. How well it ranks similar crystals hasn't been tested.", "Spin–orbit coupling is left out, which can move the gradients at and beside Sb. In our tests it moved some heavy elements' by next to nothing, and Bi's in Bi₂Se₃ by over half."], "caution": "The crystal's structure or ground state is in some doubt; see the notes after the results.", "structure": {"cell": {"a": 5.345, "b": 5.959, "c": 9.741}, "sites": [["Mg", "4i", 0, 0, 0.3291], ["Sb", "2a", 0, 0, 0], ["Sb", "2d", 0.5, 0, 0.5], ["Sb", "4j", 0.5, 0, 0.1701]], "relaxed_in": "r²SCAN+rVV10", "starting_structure": "a calculated one from the Alexandria database"}, "values": {"sites": {"Sb1": {"isomer_shift_mm_per_s": -3.26, "quadrupole_coupling_mm_per_s": -8.42, "Vzz_1e21_V_per_m2": 19.2, "asymmetry": 0.21, "Vzz_axis": "along a"}, "Sb2": {"isomer_shift_mm_per_s": -1.37, "quadrupole_coupling_mm_per_s": 11.94, "Vzz_1e21_V_per_m2": -27.2, "asymmetry": 0.03, "Vzz_axis": "along a"}, "Sb3": {"isomer_shift_mm_per_s": -1.31, "quadrupole_coupling_mm_per_s": 15.84, "Vzz_1e21_V_per_m2": -36.1, "asymmetry": 0.48, "Vzz_axis": "along b (towards a neighbouring Mg)"}}, "mean_isomer_shift_mm_per_s": -1.81}, "ground_state": {"method": "r²SCAN+rVV10", "program": "dft", "energy_above_hull_meV_per_atom": 140, "magnetic_order": "none"}, "notes_on_the_results": {"notes": ["By Löwdin's projections, Sb1's valence shell holds 1.82 s and 3.22 p electrons, of which the p orbital along the axis of Vzz holds 0.91 electrons, and the two across it 1.15 each on average; Sb2's valence shell holds 1.80 s and 3.75 p electrons, of which the p orbital along the axis of Vzz holds 1.60 electrons, and the two across it 1.07 each on average; Sb3's valence shell holds 1.84 s and 3.93 p electrons, of which the p orbital along the axis of Vzz holds 1.64 electrons, and the two across it 1.15 each on average. These counts move charge from anions to cations, so they compare only between sites with like neighbours, and to about 0.03 electron. In our tests such counts followed large changes of a gradient, but not always those of about 10%. In a few test crystals an s electron was worth about −19 mm/s of shift, and a p electron +1.", "The remaining notes are on the crystal's structure and ground state.", "The crystal's relaxation began in space group C2/m with 6 atoms in the primitive cell, and ended within 0.03 Å of the higher symmetry of space group Immm.", "Another structure of this formula, one built by analogy with a form of BaSb₂, in space group P2_1/m, lies 14 meV per atom below the crystal."]}, "run_times": {"this_property": ["r²SCAN+rVV10 single point with electric field gradients, 2 runs (6 atoms): 10 s (1,296 k-points) and 18 s (2,800 k-points) on 16 vCPUs (AMD EPYC).", "r²SCAN+rVV10 single point (6 atoms, 576 k-points): 24 s on 4 vCPUs (AMD EPYC).", "Together these used 9.1 vCPU-minutes."]}}